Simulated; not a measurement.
{"formula": "NbWO5", "space_group": "C2/c", "property": "vacancy", "of": {"defect": "Nb vacancy", "charge": 0}, "method": {"name": "r²SCAN+U (U = 3 eV on W) supercell, relaxed in a fixed cell", "program": "dft", "known_error": ""}, "notes": ["It is in an antiferromagnetic supercell of 84 atoms that repeats every 10.3 Å.", "In the compound the chemical potential of Nb is at most its element's, and wherever it is lower, the vacancy costs less by as much.", "Only the neutral defect was calculated, though in a crystal with a gap a charged one may cost less.", "The values leave out spin–orbit coupling.", "The remaining notes are on the crystal's structure and ground state.", "The gap in r²SCAN+U may be too narrow, but a U on Mo or W can also open a gap in a crystal that is really a metal.", "The magnetic orders were compared without spin–orbit coupling, which is strong on W, and can change which is lowest.", "r²SCAN+U can choose the wrong magnetic order, or give one to a crystal that really has none.", "A U can give moments to a compound with one d electron that really has none, as it does the metal SrVO₃, and VO₂, whose ions really pair."], "caution": "Some of these results are doubtful; see the notes after them.", "structure": {"cell": {"a": 8.444, "b": 6.241, "c": 7.198, "beta": 115.28}, "sites": [["Nb", "4e", 0, 0.4767, 0.25], ["W", "4a", 0, 0, 0], ["O", "4e", 0, 0.142, 0.25], ["O", "8f", 0.0183, 0.3141, 0.9511], ["O", "8f", 0.2438, 0.032, 0.633]], "relaxed_in": "r²SCAN+U (U = 3 eV on W)", "starting_structure": "a calculated one from the Alexandria database"}, "values": {"formation_energy_with_its_atom_put_in_its_element_eV": 5.35, "element_as": "bcc Nb (space group Im-3m)", "change_of_net_moment_muB": 3.0}, "ground_state": {"method": "r²SCAN+U", "program": "dft", "energy_above_hull_meV_per_atom": 32, "magnetic_order": "antiferromagnetic"}, "notes_on_the_results": {"notes": ["Those differ slightly, which adds to the error of any difference between the runs, and can by itself fail a check.", "Another defect let the crystal relax to a form that is 6 meV per atom lower, so the crystal is unstable at 0 K.", "A magnetic order or a slight distortion makes its Nb atoms unlike, and this is the cheapest that was calculated.", "Relaxing moves the nearest atoms: 5 O by between 0.14 Å inwards and 0.45 Å outwards. That counts only the distance from the site, and the whole move is up to 1.32 Å. The distances that shorten by 0.4 Å or more, to under 3.6 Å, are 1 O–W from 3.74 to 2.09 Å, 3 O–W from 3.74 to 3.26 Å, 1 O–O from 3.16 to 2.30 Å, 2 O–O from 3.17 to 2.59 Å, 2 O–O from 3.18 to 2.70 Å, 1 O–O from 3.96 to 2.85 Å and 1 more, which may include new bonds.", "The crystal's gap in r²SCAN+U is 1.32 eV, and the vacancy leaves 1.0 electrons in it, about 0.4 eV above the valence band.", "If Nb's charge in the crystal is +5, as was assumed, its vacancy leaves five holes. A U can hold them on single atoms, so relaxations were started with them on chosen atoms, and with none chosen. In the lowest, they go mainly to 2 W at 3.5 Å, 1 W at 3.7 Å and 2 W at 3.8 Å from the empty site. The moment within those atoms' spheres is 0.0 μB, against 0.4 in the crystal. Of the three starts, one ended in that state. The start on 2 W at 3.5 Å, 2 W at 3.7 Å and 1 W at 5.2 Å ended with them on 1 W at 3.5 Å, 2 W at 3.7 Å, 1 W at 3.8 Å and 1 W at 5.2 Å, 0.41 eV higher. The start with none chosen ended with them partly on 2 W at 3.7 Å, 5.34 eV higher. No start put a lone hole on a single anion. Other placements may be lower.", "The vacancy is set against the supercell relaxed without it, which lies 0.13 eV under the undistorted crystal. A learned potential (PET-OMat) gave DFT its first guesses, and found no other low minimum by pushing the atoms around this vacancy. Five further starting structures for DFT, on one of the sites, had a new bond or two between the vacancy's anions, or one anion moved into the empty site. One of the second kind gave the lowest form. Its lead over the other forms may include the crystal's own gain. Such a starting structure might lower another site too. Also relaxed: Nb from its first guess, 0.11 eV higher (its largest move is O's 0.51 Å and its highest filled level lies about 0.5 eV above the valence band); another Nb, 0.13 eV higher (its largest move is O's 0.50 Å and its highest filled level lies about 0.5 eV above the valence band); Nb from a starting structure with bonded anions, 0.18 eV higher (its largest move is O's 0.54 Å and its shortest new contact is Nb–O at 1.89 Å); Nb from a starting structure with bonded anions, 0.34 eV higher; Nb from a starting structure with bonded anions, 0.45 eV higher; Nb from a starting structure with an anion in the empty site, 4.52 eV higher."]}, "run_times": {"this_property": ["The learned potential PET-OMat, relaxations of a supercell with a vacancy (83 atoms, 2 defect positions): 5.8 min on 16 vCPUs (AMD EPYC).", "r²SCAN+U relaxation in a fixed cell, 21 runs (83 atoms, 8 k-points, spin-polarised): from 2.4 min (11 steps) to 10 min (24 steps) on 16 vCPUs (AMD EPYC), summing to 2.2 h.", "r²SCAN+U single point (28 atoms, 24 k-points, spin-polarised): 47 s on 4 vCPUs (AMD EPYC).", "r²SCAN+U single point, 7 runs (spin-polarised): from 32 s (28 atoms, 54 k-points) to 1.8 min (83 atoms, 18 k-points) on 16 vCPUs (AMD EPYC), summing to 9.9 min.", "r²SCAN+U relaxation in a fixed cell, 2 runs (8 k-points, spin-polarised): 44 min (83 atoms, 21 steps) and 63 min (84 atoms, 33 steps) on 16 vCPUs (AMD EPYC).", "r²SCAN+U single point (84 atoms, 18 k-points, spin-polarised): 12 min on 16 vCPUs (AMD EPYC).", "Together these used 72 vCPU-hours.", "Its runs, timed or not, include those on the perfect crystal, but not any shared ones behind its element's energy."]}}